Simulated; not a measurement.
{"formula": "BiCdO2Cl", "space_group": "P2_1/m", "property": "the gap and the moments in a hybrid functional", "method": {"name": "a hybrid functional, starting from the crystal as relaxed in r²SCAN+rVV10", "program": "dft", "settings": {"hybrid": "B3LYP"}, "run_in": "B3LYP", "as_run": ["The DFT code calculated the crystal as relaxed in r²SCAN+rVV10, with no atom moved, in B3LYP, which has 20% exact exchange at every range, with parameters fitted to molecules."], "in_general": "Bands and any moments are made self-consistent in the hybrid from the ground state's magnetic order, with atoms held and without spin–orbit coupling. The less a crystal screens, the more exact exchange it needs. In our tests against 125 nonmagnetic solids' measured gaps, HSE06 was mostly nearer where PBE0 gave under 5 eV, which averaged 0.5 too wide. PBE0 was nearer above. Beyond 6.5 eV both fell short. The DFT code gives the levels and the moments, and our own scripts find the band edges among them.", "caveats": ["Spin–orbit coupling, which is left out, may narrow this gap. In our tests on 266 insulators with bismuth, pooled over methods from PBE and r²SCAN to hybrids and G₀W₀, it took 0.45 eV off the gap in the median, and up to 1.7."]}, "notes": ["The DFT code calculated the crystal as relaxed in r²SCAN+rVV10, with no atom moved, in B3LYP, which has 20% exact exchange at every range, with parameters fitted to molecules."], "values": {"band_gap_by_B3LYP_in_eV": 4.56}, "structure": {"cell": {"a": 6.035, "b": 4.132, "c": 7.586, "beta": 101.66}, "sites": [["Bi", "2e", 0.193, 0.25, 0.406], ["Cd", "2e", 0.1616, 0.25, 0.9083], ["O", "2e", 0.956, 0.25, 0.5921], ["O", "2e", 0.9876, 0.25, 0.1467], ["Cl", "2e", 0.5448, 0.25, 0.8171]], "relaxed_in": "r²SCAN+rVV10", "starting_structure": "a measured one from the Crystallography Open Database"}, "notes_on_the_results": {"notes": ["Band gap (B3LYP): 4.56 eV, indirect, from a point near k = (0.19, 0, 0.23) to the zone-boundary point k = (0, 0, 0.5). At their nearest, the two edges' k-points lie 0.28 Å⁻¹ apart. The least direct gap is 4.68 eV, at the zone-boundary point k = (0, 0, 0.5). Spin–orbit coupling, which is left out, may narrow this gap. In our tests on 266 insulators with bismuth, pooled over methods from PBE and r²SCAN to hybrids and G₀W₀, it took 0.45 eV off the gap in the median, and up to 1.7. r²SCAN+rVV10's own gap is 3.47 eV, and its least direct gap is 3.57 eV. Here k is in the reciprocal axes of the conventional cell."]}, "run_times": {"this_calculation": ["B3LYP single point with band energies (10 atoms, 45 k-points, bands at 11 k-points): 36 s on 16 vCPUs (Intel Xeon)."]}}